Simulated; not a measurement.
{"formula": "Li4PdZrO6", "space_group": "C2", "property": "spin–orbit splittings at the band edges", "method": {"name": "r²SCAN with spin–orbit coupling", "program": "dft", "known_error": "In our tests on 11 semiconductors with no atom heavier than tellurium, r²SCAN's split-off energies were typically 5% under the measured ones (in Carrier and Wei, arXiv:cond-mat/0403409), while its gaps are usually too narrow, and its spin splittings have had only one test against measurement (Sakano et al., arXiv:1205.3005)."}, "notes": ["The bands, and so the gap, were made self-consistent with spin–orbit coupling, with no atom moved.", "Coordinates of k are in the reciprocal axes of the conventional cell.", "The remaining notes are on the crystal's structure and ground state.", "In our tests on compounds of Rh, Ir, Pd, Pt or Au with oxygen or a halogen, the gap in r²SCAN was typically 30 to 50% narrower than HSE06's, which may itself be too wide."], "values": {"r²SCAN_gap_without_the_coupling_eV": 2.2, "r²SCAN_gap_with_the_coupling_eV": 2.19, "valence_top_at": "near k = (0.5, 0, −0.54)", "conduction_bottom_at": "near k = (0.17, 1, 0.35)", "valence_spin_splitting_meV": 17, "conduction_spin_splitting_meV": 3}, "structure": {"cell": {"a": 5.182, "b": 9.052, "c": 5.169, "beta": 108.44}, "sites": [["Li", "2a", 0, 0, 0], ["Li", "2a", 0, 0.3028, 0], ["Li", "2a", 0, 0.6201, 0], ["Li", "2b", 0, 0.472, 0.5], ["Pd", "2b", 0, 0.1385, 0.5], ["Zr", "2b", 0, 0.8067, 0.5], ["O", "4c", 0.2304, 0.9772, 0.7404], ["O", "4c", 0.2377, 0.2949, 0.7365], ["O", "4c", 0.2447, 0.1429, 0.2635]], "relaxed_in": "r²SCAN", "starting_structure": "a calculated one from the Open Quantum Materials Database"}, "ground_state": {"method": "r²SCAN", "program": "dft", "energy_above_hull_meV_per_atom": 24, "magnetic_order": "none"}, "notes_on_the_results": {"notes": ["Without the coupling, neither edge is a threefold level that lies clear of the other bands, so no split-off energy is given.", "Spins at the valence edge: the band's two branches lie 17 meV apart, with their spins along [2 0 −3]. The edge is a valley away from the k-points at which time reversal makes them meet, so it has no linear coefficient. Of such points the band comes nearest to the edge at the zone-boundary point k = (0, 1, 0), 33 meV lower, near which its branches part by 2αk, with α of 0.10 eV Å roughly along [1 0 0], 0.06 roughly along [1 0 3], and next to nothing at right angles to both.", "Spins at the conduction edge: the band's two branches lie 3.1 meV apart. The edge is a valley away from the k-points at which time reversal makes them meet, so it has no linear coefficient."]}, "run_times": {"this_property": ["r²SCAN+SOC single point with band energies (12 atoms, 100 k-points, with a search for the band edges over many further k-points): 10 s on 16 vCPUs (AMD EPYC)."]}}